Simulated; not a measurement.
{"formula": "C18H10Ca2CuO14", "space_group": "P-1", "property": "band gap and magnetic moments under pressure", "method": {"name": "r²SCAN+rVV10, from cells of slightly less and more volume with the shape and atoms relaxed, at 0 K", "program": "dft", "known_error": "In our tests of r²SCAN on nine mostly stiff crystals without moments, the gap's dE/d ln V was on average 1.0 eV from the measured one and its dE/dP 7 meV per GPa, though a soft crystal's error per GPa can be many times that, and those tests say nothing of a magnet's slopes."}, "notes": ["The remaining notes are on the crystal's structure and ground state.", "r²SCAN binds monovalent Cu in oxides too weakly against divalent Cu and the metal, by about 0.1 eV for each Cu atom in our test against measurement. So it makes Cu₂O unstable against CuO and Cu, though the real one is stable.", "Without a U, the gap in r²SCAN+rVV10 of a compound with moments on an open d shell can be several times too narrow.", "r²SCAN+rVV10 can choose the wrong magnetic order, or give one to a crystal that really has none."], "caution": "Some of these results are doubtful; see the notes after them.", "structure": {"cell": {"a": 6.497, "b": 8.729, "c": 8.873, "alpha": 103.27, "beta": 110.47, "gamma": 92.68}, "sites": [["Ca", "2i", 0.3641, 0.206, 0.4122], ["Cu", "1a", 0, 0, 0], ["H", "2i", 0.0682, 1.0076, 0.6852], ["H", "2i", 0.1077, 0.8347, 0.6096], ["H", "2i", 0.1664, 0.3267, 0.7251], ["H", "2i", 0.3055, 0.5807, 0.2312], ["H", "2i", 0.3355, 0.8329, 0.8753], ["C", "2i", 0.1845, 0.292, 0.0309], ["C", "2i", 0.2099, 0.4377, 0.8212], ["C", "2i", 0.229, 0.4388, 0.9823], ["C", "2i", 0.2524, 0.5792, 0.7827], ["C", "2i", 0.268, 0.5722, 0.6169], ["C", "2i", 0.2904, 0.5817, 0.1058], ["C", "2i", 0.3019, 0.7226, 0.9043], ["C", "2i", 0.3219, 0.7235, 0.0662], ["C", "2i", 0.3754, 0.8746, 0.1978], ["O", "2i", 0.0057, 0.0993, 0.3738], ["O", "2i", 0.1084, 0.161, 0.9157], ["O", "2i", 0.2151, 0.3035, 0.1795], ["O", "2i", 0.2709, 0.4392, 0.5287], ["O", "2i", 0.301, 0.9988, 0.1558], ["O", "2i", 0.2884, 0.7025, 0.578], ["O", "2i", 0.4905, 0.8829, 0.3459]], "relaxed_in": "r²SCAN+rVV10", "starting_structure": "a measured one from the Crystallography Open Database"}, "values": {"gap_slope_with_pressure_meV_per_GPa": 6.7, "gap_slope_with_log_volume_eV": -0.17, "least_direct_gap_slope_with_log_volume_eV": 0.78, "log_moment_slope_with_log_volume": null, "hydrostatic_bulk_modulus_GPa": 25.8}, "ground_state": {"method": "r²SCAN+rVV10", "program": "dft", "energy_above_hull_meV_per_atom": 148, "band_gap_eV": 1.83, "magnetic_order": "ferromagnetic", "kind_of_order_is_decided_in_this_method": false}, "notes_on_the_results": {"notes": ["With 2% less and more volume (steps of 0.02 in ln V), and the shape and atoms relaxed, in the same magnetic order, the pressure changes by +0.55 and −0.48 GPa, which is a bulk modulus of 25.8 GPa. Each 1% of volume changes a by 0.65%, b by 0.10% and c by 0.27%, and the angles too.", "The r²SCAN+rVV10 gap changes by +3 meV when squeezed and by −4 meV when stretched, so dE/d ln V is −0.17 eV and dE/dP is 6.7 meV per GPa.", "The least direct gap changes by −15 meV when squeezed and by +16 meV when stretched, so its dE/d ln V is 0.78 eV and its dE/dP is −30.3 meV per GPa.", "The moments are too weak for a slope, at 0.025 μB per atom. From the squeezed cell to the stretched one, the integral of the spin density's size is 0.025, 0.025 and 0.025 μB per atom.", "A slope of under 1 eV in the volume is within the method's error, so even its sign is unsure.", "The remaining notes are on the crystal's structure and ground state.", "The magnetic order is undecided, since the lowest states are too close to rank with confidence."]}, "run_times": {"this_property": ["r²SCAN+rVV10 relaxation in a fixed cell, 11 runs (45 atoms, 96 k-points, spin-polarised): from 87 s (3 steps) to 2.9 min (8 steps) on 16 vCPUs (AMD EPYC), summing to 22 min.", "r²SCAN+rVV10 single point with band energies, 3 runs (45 atoms, 96 k-points, bands at 52 k-points, spin-polarised): 56 to 73 s each on 16 vCPUs (AMD EPYC), summing to 3.3 min.", "Together these used 6.6 vCPU-hours."]}}